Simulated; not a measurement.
{"formula": "Cs2ThCl4F2", "space_group": "C2/m", "property": "band gap", "method": {"name": "HSE06, without phonons or spin–orbit coupling, but for the values that name the coupling", "program": "dft", "known_error": "In our tests on 19 halides to which it gave over 6 eV, HSE06 was 2 eV narrower than the measured gap on average."}, "notes": ["The change that spin–orbit coupling makes to the gap is from HSE06 made self-consistent with it.", "Coordinates of k are in the reciprocal axes of the conventional cell."], "values": {"band_gap_eV": 6.49, "gap_type": "indirect", "valence_top_at": "zone-boundary point k = (0, 0, 0.5)", "conduction_bottom_at": "Γ", "least_direct_gap_eV": 6.55, "least_direct_gap_at": "Γ", "band_gap_with_spin_orbit_eV": 6.49, "least_direct_gap_with_spin_orbit_eV": 6.55}, "structure": {"cell": {"a": 12.015, "b": 7.74, "c": 5.846, "beta": 100.33}, "sites": [["Cs", "4i", 0.3356, 0, 0.6788], ["Th", "2a", 0, 0, 0], ["Cl", "8j", 0.1032, 0.2556, 0.7923], ["F", "4i", 0.1416, 0, 0.2833]], "relaxed_in": "r²SCAN+rVV10", "starting_structure": "a calculated one, made by putting other elements into a structure from the Materials Project or the Crystallography Open Database and relaxing it with the learned potential PET-OMat"}, "ground_state": {"method": "r²SCAN+rVV10", "program": "dft", "energy_above_hull_meV_per_atom": 63, "band_gap_eV": 5.67, "band_gap_with_spin_orbit_eV": 5.65, "magnetic_order": "none"}, "run_times": {"this_property": ["HSE06 single point with band energies, 2 runs (9 atoms): 7 s (18 k-points, bands at 1 k-point) and 22 s (30 k-points, bands at 5 k-points) on 16 vCPUs (AMD EPYC).", "HSE06+SOC single point with band energies (9 atoms, 18 k-points, bands at 1 k-point): 42 s on 16 vCPUs (AMD EPYC).", "Together these used 19 vCPU-minutes."]}}